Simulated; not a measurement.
{"formula": "Ag2TiSiO5", "space_group": "P4/nmm", "property": "relaxed structure and formation energy", "method": {"name": "r²SCAN", "program": "dft", "known_error": "On oxides and halides in our tests, it missed measured formation enthalpies by 0.07 eV per atom and volumes by 1% on average. Its competing phases and elements may have used one too. Put on one zero, their energies agreed within 0.13 meV per atom in nine of ten, but about one magnetic run in fifty ended in another state."}, "notes": ["A learned potential took the relaxation's first steps, and DFT finished it. No distortion of lower symmetry was looked for, except any that an order of spins or orbitals brings, so the crystal may be unstable against one.", "The hull is built from a list of measured and predicted phases of these elements, in the same method. Most of those were relaxed by a learned potential and then loosely by DFT, which in a few left the potential's cell as it was.", "In our tests the cohesive energies of 22 transition metals missed by 0.4 eV per atom on average, and a compound carries its elements' errors in proportion.", "A label such as O1 counts that element's sites, in the structure's order.", "The formation energy is relative to fcc Ag, ω-Ti (lower in r²SCAN than its usual form), diamond Si and O₂ molecules.", "Our list of phases has no other structure of this formula, so none was compared.", "The relaxed crystal is itself among the listed phases, one from the Materials Project.", "r²SCAN puts Cu's and Ag's filled d levels too high, so such a compound's gap is typically 0.8 to 1.5 eV too narrow, and can close."], "values": {"formation_energy_eV_per_atom": -2.133, "energy_above_hull_meV_per_atom": 37, "cohesive_energy_eV_per_atom": 5.39, "band_gap_eV": 1.85, "gap_is_direct": true, "least_direct_gap_eV": 1.85, "density_g_per_cm3": 5.39, "volume_Å3_per_atom": 12.71, "magnetic_order": "none", "dimensions_of_bonding": 3, "is_polar": false, "nearest_neighbours_Å": {"Si–O": 1.63, "Ti–O": 1.7, "Ag–O": 2.44}, "neighbours": {"Ag": "6 O (4 at 2.44 and 2 at 2.67 Å) [AgO₆ octahedron, angles 67 to 113°]", "Ti": "5 O (1 at 1.70 and 4 at 1.98 Å) [TiO₅ square pyramid]", "Si": "4 O at 1.63 Å [SiO₄ tetrahedron]", "O1": "1 Ti at 1.70 Å and 4 Ag at 2.67 Å", "O2": "1 Si at 1.63 Å, 1 Ti at 1.98 Å (Si–O–Ti 128°) and 2 Ag at 2.44 Å"}, "shortest_distances_of_other_pairs_Å": {"Ag–Ag": 3.24, "Ti–Si": 3.25, "Ag–Ti": 3.31, "Ag–Si": 3.56}, "lowest_mixture_of_other_formulas": [{"formula": "Ag4SiO4", "space_group": "P4_2/n", "share_of_atoms": 0.5, "formation_energy_eV_per_atom": -1.114, "structure_is_from": "the Materials Project"}, {"formula": "TiO2", "space_group": "I4_1/amd", "share_of_atoms": 0.333, "formation_energy_eV_per_atom": -3.326, "structure_is_from": "the Materials Project"}, {"formula": "SiO2", "space_group": "P3_221", "share_of_atoms": 0.167, "formation_energy_eV_per_atom": -3.021, "structure_is_from": "the Materials Project"}], "energy_above_that_mixture_meV_per_atom": 37}, "structure": {"origin_choice": 2, "cell": {"a": 6.473, "c": 5.462}, "sites": [["Ag", "4d", 0, 0, 0], ["Ti", "2c", 0.25, 0.25, 0.437], ["Si", "2b", 0.75, 0.25, 0.5], ["O", "2c", 0.25, 0.25, 0.7475], ["O", "8i", 0.25, 0.5427, 0.3303]], "relaxed_in": "r²SCAN", "before_relaxation": {"source": "a calculated one from the Alexandria database", "space_group": "P4/nmm", "origin_choice": 2, "cell": {"a": 6.556, "c": 5.533}, "sites": [["Ag", "4d", 0, 0, 0], ["Ti", "2c", 0.25, 0.25, 0.4356], ["Si", "2b", 0.75, 0.25, 0.5], ["O", "2c", 0.25, 0.25, 0.7449], ["O", "8i", 0.25, 0.5427, 0.3312]]}}, "notes_on_the_results": {"notes": ["Through its 6 O, Ag shares edges with 4 Ag and 2 Ti, and corners with 2 Ag (Ag–O–Ag 118°), 2 Ti and 4 Si. Through its 5 O, Ti shares edges with 4 Ag, and corners with 4 Ag and 4 Si. Through its 4 O, Si shares corners with 8 Ag and 4 Ti.", "The TiO₂ in the mixture lies 14 meV per atom below its usual form, which is in space group P4_2/mnm (COD 9001681).", "No moments survive from a start with parallel spins.", "The band gap is direct, at Γ."]}, "run_times": {"relaxation_and_ground_state": ["The learned potential PET-MAD, first guess at the structure, which DFT may not use (18 atoms): 13 s on 4 vCPUs (Intel Xeon).", "r²SCAN single point, 2 runs (18 atoms): 13 s (48 k-points, spin-polarised) and 17 s (160 k-points) on 4 vCPUs (AMD EPYC).", "r²SCAN relaxation (18 atoms, 48 k-points, 5 steps): 15 s on 4 vCPUs (AMD EPYC).", "r²SCAN single point with band energies (18 atoms, 48 k-points, bands at 54 k-points): 7 s on 16 vCPUs (AMD EPYC).", "r²SCAN single point with band energies (18 atoms, 48 k-points, bands at 3 k-points): 11 s on 4 vCPUs (AMD EPYC).", "Together these used 6.5 vCPU-minutes."]}}